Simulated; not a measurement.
{"step": "Hf(HN(CH3)2)(N(CH3)2)(NH)* → Hf(N(CH3)2)(NH)* + HN(CH3)2*", "face": "HfN(100)", "about": "Part of a network of reactions for the thermal atomic layer deposition of HfN on itself. The slab was cut from the crystal at rev-vdW-DF2's lattice (a = 4.529 Å), and is 6.9 Å thick, with its lowest 50% of atoms held and Hf and N outermost. In rev-vdW-DF2 it had the lowest surface energy of 6 endings with the film's own formula, of 6 low-index faces that aren't polar, each in its smallest cell. In rev-vdW-DF2's tests of this slab with Cl, CO and an adatom, a finer k-mesh than the energies' moved an energy of adsorption by up to 0.02 eV (1.1%), a wider cell (where the site was the same) by 0.01 eV (0.6%), and more held layers by 0.07 eV (3.0%), where the percentages are of those energies' mean size. Its low work function can bring the program's warning of density in the vacuum, but 7.5 Å more vacuum moved the energies of NH₃, NH₂ and Br by at most 0.001 eV (0.1% of their binding). Vibrations are taken on a rigid slab, so by the reduced mass the stretch of a bond to one of its N, other than H's, can be a quarter or more too low.", "method": "Plane-wave PAW DFT in our DFT code. rev-vdW-DF2 made the structures and vibrations, from starts that learned potentials proposed, and r²SCAN+rVV10, optB88-vdW and RPBE are single points on those structures. optB88-vdW is close kin to rev-vdW-DF2, so their agreement shows little, and RPBE has no dispersion, so it binds large fragments too weakly. A star marks what is adsorbed. Each fragment is alone in its cell on a clean face, where a film that grows is crowded and rough. Energies are electronic, with no zero-point energy unless they say so. The slab is Hf40N40, with its lowest 40 atoms held, in a cell of 1.03 nm² by 27.5 Å, with a dipole correction. Its k-mesh is 2×2 shifted for structures and 3×3 for energies, which are extrapolated from a Gaussian smearing of 0.2 eV. Each energy had a search for lower electronic states. rev-vdW-DF2's also tested for a magnet, and the other methods have spin only where it found one. Wavenumbers are with the slab held still, so by the reduced mass the stretch of a bond to one of its atoms is too low, by up to about half where that atom is much the lighter. Reactants and products are each at their lowest found, and apart, from runs that aren't among those timed here. Atoms count as bonded within 1.22 times the sum of their covalent radii plus 0.1 Å, and hollows of different stacking aren't told apart.", "search": "The learned potential PET-MAD began 18 scans and 40 guesses with the bonds half made, and refined the lowest, which it also tried at 24 other places. Another learned potential climbed from 32 copies of the lowest tops. DFT tried 3 of the lowest paths, and a lower one may exist. Moves between sites and conformers are taken to be faster than the step. One calculator jumped between all these structures, which is the likely cause of any warning on its trajectory's energy.", "known_errors": ["Against 15 barriers of small molecules on Ru, Rh, Ir and NiAl, derived from measurements (three are those of functionals that match molecular beams, one of them RPBE), the mean absolute error was 0.41 eV (46% of the mean size) in rev-vdW-DF2, 0.50 (55%) in r²SCAN+rVV10, 0.35 (39%) in optB88-vdW and 0.16 (18%) in RPBE. On average rev-vdW-DF2 put the 7 from the gas 0.56 eV (77%) too low, the 5 splittings on the surface 0.29 eV (31%) too low and the 3 recombinations 0.28 eV (22%) too high. In rev-vdW-DF2, 29 differences between them of over 0.2 eV (0.87 on average) were 58% off, and 86% had the right sign. So rev-vdW-DF2 missed our pass mark (0.2 eV and 25%, with differences under 50% off and 85% right in sign). RPBE met it. Trends between faces are barely tested. No measured case had a halogen, a precursor or a large ligand, or was on Mo or a silicide.", "In all 26 whole reactions that were checked against tabulated enthalpies (of metal halides, carbonyls and RuO₄), all four methods put the way from the gaseous precursor to the film too far uphill, by a mean 1.6 to 1.9 eV a molecule (47% to 57% of the mean size). Their spread doesn't show this error, and how it's shared among the steps is unknown.", "A random 162 steps were searched again on PET-MAD alone, about three times as hard and from another seed. In rev-vdW-DF2 its top was over 0.1 eV lower (about 14% of a typical barrier) in 24, and that much higher in 11. Only 10 of the lower ones were converged saddles that lead to the products, and those were at most 0.5 eV lower.", "As a test of the program alone, VASP made r²SCAN+rVV10 single points on the same structures for 1099 steps of smaller fragments without spin. Its barriers differed from our DFT code's by a mean 0.004 eV (0.6% of their mean size), and by at most 0.03."], "outcome": "The top is a saddle that was converged on DFT's forces, with a negative curvature along its mode. DFT relaxations from its two sides gave the structures before and after it. Those could stop at 0.05 eV/Å, so either may be a shelf and no true minimum.", "top_above_the_reactants_eV": {"rev-vdW-DF2": 0.79, "r²SCAN+rVV10": 0.86, "optB88-vdW": 0.77, "RPBE": 0.77, "range": "0.09 eV, 11% of their mean size (0.09 eV without RPBE)"}, "reaction_energy_eV": {"rev-vdW-DF2": -0.09, "r²SCAN+rVV10": -0.09, "optB88-vdW": -0.1, "RPBE": 0.16, "range": "0.26 eV, 236% of their mean size (0.01 eV without RPBE)", "signs": "differ, but only by RPBE's"}, "rates": {"about": "By transition-state theory, at kT/h over the highest in free energy of the top and the two sides, with no tunnelling, diffusion or count of equivalent paths. Where two fragments meet, a constant is per site, and is to be multiplied by both coverages. The adsorbate's atoms vibrate harmonically on a rigid slab, with imaginary modes and those under 50 cm⁻¹ raised to that, which understates the entropy of what is loosely bound.", "°C": [200, 300, 400], "forward": {"rev-vdW-DF2_zero_point_change_to_the_top_eV": -0.05, "rev-vdW-DF2_prefactor_over_the_top_at_300_°C_per_s": "1.5e+13", "log10_rate_constant_per_s": {"rev-vdW-DF2": [5.2, 6.7, 7.7], "r²SCAN+rVV10": [4.4, 6.0, 7.1], "optB88-vdW": [5.4, 6.8, 7.8], "RPBE": [5.4, 6.8, 7.8], "range": [1.0, 0.8, 0.7], "range_without_RPBE": [1.0, 0.8, 0.7]}}, "backward": {"rev-vdW-DF2_zero_point_change_to_the_top_eV": -0.05, "rev-vdW-DF2_prefactor_over_the_top_at_300_°C_per_s": "2.7e+13", "log10_rate_constant_per_s": {"rev-vdW-DF2": [4.5, 6.1, 7.2], "r²SCAN+rVV10": [3.7, 5.5, 6.7], "optB88-vdW": [4.6, 6.2, 7.3], "RPBE": [7.4, 8.5, 9.3], "range": [3.7, 3.0, 2.6], "range_without_RPBE": [0.9, 0.7, 0.6]}}}, "in_rev-vdW-DF2": {"apart": {"Hf(HN(CH3)2)(N(CH3)2)(NH)*": "Hf to 4 Hf and 1 N; N to 1 Hf (×2)", "Hf(N(CH3)2)(NH)*": "Hf to 4 Hf and 1 N; N to 1 Hf (×2)", "HN(CH3)2*": "N to 1 Hf"}, "along_the_path": {"before": {"eV_against_the_top_on_the_structures_mesh": -0.79, "parting_Hf1–N6_Å": 2.4, "bonded": "Hf to 4 Hf and 1 N; N to 1 Hf (×2)"}, "top": {"eV_against_the_top_on_the_structures_mesh": 0.0, "parting_Hf1–N6_Å": 3.48, "bonded": "Hf to 4 Hf and 1 N; N to 1 Hf (×2)"}, "after": {"eV_against_the_top_on_the_structures_mesh": -0.29, "parting_Hf1–N6_Å": 3.64, "bonded": "Hf to 4 Hf and 1 N; N to 1 Hf (×3)"}}, "at_the_top": {"bonds_to_the_slab_Å": {"Hf1–N(s)": [2.05], "Hf1–Hf(s)": [3.05, 3.1, 3.14, 3.15], "N16–Hf(s)": [2.39], "N21–Hf(s)": [2.15]}, "own_bonds_Å": {"C2–N6": 1.46, "N6–C8": 1.46, "Hf1–N16": 2.27, "C12–N16": 1.47, "N16–C17": 1.47, "Hf1–N21": 2.0}, "bader_charge_e": -0.58, "bader_charges_e": {"Hf1": 1.37, "C2": 0.33, "N6": -0.98, "C8": 0.33, "C12": 0.3, "N16": -1.22, "C17": 0.31, "N21": -1.48}, "work_function_eV": {"clean": 2.87, "with_it": 2.55}, "d_band_centre_of_the_bonded_atoms_when_clean_eV": 1.44, "largest_move_of_a_slab_atom_Å": 0.25, "wavenumbers_cm-1": "65i 40 51 58 68 84 88 94 112 127 151 159 171 222 242 247 265 273 289 360 379 404 445 471 583 626 748 895 919 1005 1027 1060 1062 1102 1111 1132 1140 1199 1228 1362 1372 1387 1401 1408 1417 1422 1429 1435 1438 1447 1452 1467 2759 2772 2841 2846 2861 2873 2910 2932 2965 2986 2991 2992 3394 3422", "structure_Å": "Hf1 0.00 0.00 2.03; C2 -1.74 1.35 4.85; H3 -0.69 1.57 4.62; H4 -2.01 1.93 5.76; H5 -1.84 0.28 5.09; N6 -2.56 1.68 3.69; H7 -3.53 1.37 3.84; C8 -2.52 3.10 3.36; H9 -1.52 3.34 2.96; H10 -3.28 3.30 2.58; H11 -2.73 3.76 4.22; C12 -0.27 -3.11 2.94; H13 -0.28 -3.07 4.05; H14 -0.70 -4.09 2.65; H15 0.78 -3.07 2.60; N16 -1.03 -1.99 2.36; C17 -2.38 -2.02 2.92; H18 -2.94 -2.94 2.62; H19 -2.37 -2.02 4.03; H20 -2.96 -1.14 2.58; N21 0.87 1.79 2.22; H22 1.26 2.50 2.85; Hf(s) 1.06 2.12 0.10; Hf(s) 2.12 -1.04 -0.04; Hf(s) -2.09 1.07 -0.07; Hf(s) -1.03 -2.07 -0.03; N(s) 0.02 0.02 -0.03"}}, "run_times": ["a search for a fragment's poses with the learned potential PET-MAD (102 atoms): 776 s on 16 vCPUs (Intel Xeon).", "a search for a step's saddles with the learned potential PET-MAD (102 atoms): 1,421 s on 16 vCPUs (AMD EPYC).", "rev-vdW-DF2 search for a saddle and its ends in our DFT code, with the learned potential PET-MAD choosing the steps, 2 runs (102 atoms): 836 to 3,385 s each on 16 vCPUs (AMD EPYC, Intel Xeon).", "rev-vdW-DF2 relaxation of a slab in our DFT code (80 atoms): 41 s on 16 vCPUs (AMD EPYC).", "rev-vdW-DF2 single point on a slab in our DFT code, with a search for lower electronic states, 3 runs (80 to 102 atoms): 36 to 924 s each on 16 vCPUs (AMD EPYC, Intel Xeon).", "r²SCAN+rVV10 single point on a slab in our DFT code, with a search for lower electronic states, 2 runs (80 to 102 atoms): 328 to 380 s each on 16 vCPUs (Intel Xeon).", "optB88-vdW single point on a slab in our DFT code, with a search for lower electronic states, 2 runs (80 to 102 atoms): 84 to 99 s each on 16 vCPUs (AMD EPYC, Intel Xeon).", "RPBE single point on a slab in our DFT code, with a search for lower electronic states, 2 runs (80 to 102 atoms): 116 s each on 16 vCPUs (AMD EPYC, Intel Xeon).", "searches for saddles and their ends with a learned potential, and not DFT (102 atoms): 43 s on one shared H100.", "rev-vdW-DF2 force constants of an adsorbate by finite differences in our DFT code, 4 runs (102 atoms): 776 to 1,919 s each on 16 vCPUs (AMD EPYC, Intel Xeon)."]}